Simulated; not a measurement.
{"material": "amorphous Hf₀.₈Sr₀.₂O₁.₈ on 4H-SiC", "family": "amorphous insulators on GaN and silicon carbide", "design": {"channel": "4H-SiC", "host": "Hf", "guest": "Sr", "share": 0.2, "nitrogen": 0}, "what": "one periodic stack of amorphous Hf₀.₈Sr₀.₂O₁.₈ and 4H-SiC(0001), with two interfaces", "formula": "Hf28Sr7C120H24O75Si120", "method": "Quenched from the melt with the learned potential PET-MAD, and partly relaxed in r²SCAN with the channel's inner planes held. The barriers use this stack's line-up, HSE06 edges for the channel, and dielectric-dependent PBE0 edges for the vibrating glass. The channel is two mirrored halves, whose backs are capped with hydrogen and face each other across a gap.", "check_against_measurements": {"summary": "Barriers for holes were compared with 18 photoemission values from three groups, mostly of simple oxides on GaN. A change of insulator within one group's values was 0.63 eV off, against 1.03 eV for predicting no change, but among the metal oxides alone it was hardly better than predicting no change. Barriers for electrons failed the same check (1.6 eV off, no better than no change), and oxynitrides, the interface's own dipole and the other properties are unchecked.", "properties": {"barrier for holes": {"bar": "missed, with an error in a change of 0.63 eV, where 0.5 was allowed and predicting no change gives 1.03", "least_change_taken_as_resolved": "0.65 eV"}}, "failed": {"barrier for electrons": "an error in a change of 1.63 eV, against a bar of 0.50 and 1.60 for predicting no change"}}, "known_limit": "Against 12 measured cases on GaN and SiC, ten of this method's conduction edges were within about 0.8 eV, as often high as low. MgO's was about 3 eV too low, and that of an oxide of Al and Ti 1.5 eV too high. So a change in the barrier for electrons between insulators was no better than predicting none.", "caveats": ["By our own rule, a cell is partly crystallised if its cations' strongest Bragg peak is over half a perfect crystal's. Glassy ones have 0.15 to 0.4 of it, and some lie between.", "The hybrid's gaps of these glasses can miss those of real films by about 2 eV either way. Silica's is 9.9 eV against a measured 8.9 (Afanas'ev and Stesmans, 2000), and MgO's barriers on GaN are 2.3 eV for holes and 0.1 for electrons, against a measured 1.2 and 2.8 (Supardan and colleagues, 2019)."], "against_photoemission": "This very pair wasn't compared. In the check's HfO₂ on 4H-SiC, the insulator's conduction edge over the channel's valence edge is 0.23 eV above one group's measured value, and the barrier for holes is 0.57 eV above one group's measured value. This design may miss by another amount.", "quench_ps": 13.8, "partly_crystallised": false, "strongest_bragg_peak_of_the_cations": 0.301, "barriers_ev": {"electrons": 1.021, "holes": 2.179}, "r2scan_gap_at_one_k_point_ev": 1.87, "largest_force_left_ev_angstrom": 0.062, "structure_from_learned_potential": {"lattice_angstrom": [[9.228, 5.328, 0.0], [-9.228, 5.328, 0.0], [0.0, 0.0, 45.853]], "sites_fractional": [["Si", 0.0041, 0.5005, 0.6], ["Si", 0.1689, 0.8337, 0.5986], ["Si", 0.0002, 0.9976, 0.5974], ["Si", 0.1655, 0.3321, 0.5891], ["Si", 0.3345, 0.6706, 0.5971], ["Si", 0.3374, 0.1673, 0.5972], ["Si", 0.4966, 0.4975, 0.5988], ["Si", 0.6675, 0.8351, 0.5972], ["Si", 0.5036, 0.0007, 0.5989], ["Si", 0.6656, 0.3385, 0.6], ["Si", 0.8334, 0.6652, 0.5985], ["Si", 0.8322, 0.1652, 0.5987], ["C", 0.167, 0.6675, 0.5841], ["C", 0.3359, 0.9995, 0.5843], ["C", 0.1674, 0.1651, 0.5837], ["C", 0.3326, 0.5011, 0.5838], ["C", 0.5018, 0.8349, 0.5835], ["C", 0.4998, 0.3347, 0.5838], ["C", 0.6649, 0.6649, 0.5847], ["C", 0.8356, 0.001, 0.5837], ["C", 0.6673, 0.1699, 0.5853], ["C", 0.8359, 0.4999, 0.5852], ["C", 0.0012, 0.8323, 0.5842], ["C", 0.9982, 0.3318, 0.5839], ["Si", 0.1662, 0.6673, 0.5431], ["Si", 0.3343, 0.9996, 0.5431], ["Si", 0.1665, 0.1654, 0.5418], ["Si", 0.3342, 0.5011, 0.5419], ["Si", 0.5003, 0.8342, 0.5427], ["Si", 0.5009, 0.3337, 0.543], ["Si", 0.6665, 0.6661, 0.5433], ["Si", 0.8333, 0.9998, 0.5428], ["Si", 0.6662, 0.1672, 0.5436], ["Si", 0.8338, 0.5001, 0.5437], ["Si", 0.9998, 0.8324, 0.543], ["Si", 0.9985, 0.3332, 0.5421], ["C", 0.1667, 0.5, 0.5291], ["C", 0.3333, 0.8333, 0.5291], ["C", 0.1667, 1.0, 0.5291], ["C", 0.3333, 0.3333, 0.5291], ["C", 0.5, 0.6667, 0.5291], ["C", 0.5, 0.1667, 0.5291], ["C", 0.6667, 0.5, 0.5291], ["C", 0.8333, 0.8333, 0.5291], ["C", 0.6667, 1.0, 0.5291], ["C", 0.8333, 0.3333, 0.5291], ["C", 0.0, 0.6667, 0.5291], ["C", 0.0, 0.1667, 0.5291], ["Si", 0.1667, 0.5, 0.4878], ["Si", 0.3333, 0.8333, 0.4878], ["Si", 0.1667, 1.0, 0.4878], ["Si", 0.3333, 0.3333, 0.4878], ["Si", 0.5, 0.6667, 0.4878], ["Si", 0.5, 0.1667, 0.4878], ["Si", 0.6667, 0.5, 0.4878], ["Si", 0.8333, 0.8333, 0.4878], ["Si", 0.6667, 1.0, 0.4878], ["Si", 0.8333, 0.3333, 0.4878], ["Si", 0.0, 0.6667, 0.4878], ["Si", 0.0, 0.1667, 0.4878], ["C", 0.1667, 0.6667, 0.4741], ["C", 0.3333, 0.0, 0.4741], ["C", 0.1667, 0.1667, 0.4741], ["C", 0.3333, 0.5, 0.4741], ["C", 0.5, 0.8333, 0.4741], ["C", 0.5, 0.3333, 0.4741], ["C", 0.6667, 0.6667, 0.4741], ["C", 0.8333, 0.0, 0.4741], ["C", 0.6667, 0.1667, 0.4741], ["C", 0.8333, 0.5, 0.4741], ["C", 0.0, 0.8333, 0.4741], ["C", 0.0, 0.3333, 0.4741], ["Si", 0.1667, 0.6667, 0.4329], ["Si", 0.3333, 0.0, 0.4329], ["Si", 0.1667, 0.1667, 0.4329], ["Si", 0.3333, 0.5, 0.4329], ["Si", 0.5, 0.8333, 0.4329], ["Si", 0.5, 0.3333, 0.4329], ["Si", 0.6667, 0.6667, 0.4329], ["Si", 0.8333, 0.0, 0.4329], ["Si", 0.6667, 0.1667, 0.4329], ["Si", 0.8333, 0.5, 0.4329], ["Si", 0.0, 0.8333, 0.4329], ["Si", 0.0, 0.3333, 0.4329], ["C", 1.0, 0.5, 0.4193], ["C", 0.1667, 0.8333, 0.4193], ["C", 0.0, 0.0, 0.4193], ["C", 0.1667, 0.3333, 0.4193], ["C", 0.3333, 0.6667, 0.4193], ["C", 0.3333, 0.1667, 0.4193], ["C", 0.5, 0.5, 0.4193], ["C", 0.6667, 0.8333, 0.4193], ["C", 0.5, 1.0, 0.4193], ["C", 0.6667, 0.3333, 0.4193], ["C", 0.8333, 0.6667, 0.4193], ["C", 0.8333, 0.1667, 0.4193], ["Si", 1.0, 0.5, 0.378], ["Si", 0.1667, 0.8333, 0.378], ["Si", 0.0, 0.0, 0.378], ["Si", 0.1667, 0.3333, 0.378], ["Si", 0.3333, 0.6667, 0.378], ["Si", 0.3333, 0.1667, 0.378], ["Si", 0.5, 0.5, 0.378], ["Si", 0.6667, 0.8333, 0.378], ["Si", 0.5, 1.0, 0.378], ["Si", 0.6667, 0.3333, 0.378], ["Si", 0.8333, 0.6667, 0.378], ["Si", 0.8333, 0.1667, 0.378], ["C", 0.1667, 0.6667, 0.3643], ["C", 0.3333, 0.0, 0.3643], ["C", 0.1667, 0.1667, 0.3643], ["C", 0.3333, 0.5, 0.3643], ["C", 0.5, 0.8333, 0.3643], ["C", 0.5, 0.3333, 0.3643], ["C", 0.6667, 0.6667, 0.3643], ["C", 0.8333, 0.0, 0.3643], ["C", 0.6667, 0.1667, 0.3643], ["C", 0.8333, 0.5, 0.3643], ["C", 0.0, 0.8333, 0.3643], ["C", 0.0, 0.3333, 0.3643], ["H", 0.1667, 0.6667, 0.3409], ["H", 0.3333, 0.0, 0.3409], ["H", 0.1667, 0.1667, 0.3409], ["H", 0.3333, 0.5, 0.3409], ["H", 0.5, 0.8333, 0.3409], ["H", 0.5, 0.3333, 0.3409], ["H", 0.6667, 0.6667, 0.3409], ["H", 0.8333, 0.0, 0.3409], ["H", 0.6667, 0.1667, 0.3409], ["H", 0.8333, 0.5, 0.3409], ["H", 0.0, 0.8333, 0.3409], ["H", 0.0, 0.3333, 0.3409], ["Si", 0.9995, 0.5086, 0.0016], ["Si", 0.1634, 0.8379, 0.9991], ["Si", 0.9984, 0.005, 0.0005], ["Si", 0.1645, 0.339, 0.0016], ["Si", 0.3381, 0.6694, 0.0009], ["Si", 0.3331, 0.1765, 0.9992], ["Si", 0.501, 0.5038, 0.0002], ["Si", 0.6682, 0.8406, 0.0009], ["Si", 0.4943, 0.9993, 0.9985], ["Si", 0.6656, 0.3363, 0.9977], ["Si", 0.831, 0.6677, 0.0001], ["Si", 0.8364, 0.1751, 0.9986], ["C", 0.1708, 0.6747, 0.0132], ["C", 0.3303, 0.0052, 0.0122], ["C", 0.1648, 0.1708, 0.0136], ["C", 0.3342, 0.5024, 0.0142], ["C", 0.5003, 0.8377, 0.0141], ["C", 0.5003, 0.3379, 0.0135], ["C", 0.666, 0.6707, 0.0135], ["C", 0.8345, 0.0071, 0.0134], ["C", 0.6646, 0.1669, 0.0118], ["C", 0.8307, 0.5027, 0.014], ["C", 0.9986, 0.8366, 0.0134], ["C", 0.9993, 0.3397, 0.0143], ["Si", 0.1677, 0.6686, 0.0548], ["Si", 0.3329, 0.001, 0.0543], ["Si", 0.1665, 0.1672, 0.0549], ["Si", 0.3337, 0.5003, 0.0553], ["Si", 0.5002, 0.8345, 0.055], ["Si", 0.5003, 0.3341, 0.0546], ["Si", 0.6664, 0.6668, 0.0549], ["Si", 0.8335, 0.0016, 0.0548], ["Si", 0.6662, 0.1665, 0.0538], ["Si", 0.8322, 0.4999, 0.0548], ["Si", 0.0001, 0.8338, 0.0548], ["Si", 0.9993, 0.334, 0.0552], ["C", 0.1667, 0.5, 0.0685], ["C", 0.3333, 0.8333, 0.0685], ["C", 0.1667, 1.0, 0.0685], ["C", 0.3333, 0.3333, 0.0685], ["C", 0.5, 0.6667, 0.0685], ["C", 0.5, 0.1667, 0.0685], ["C", 0.6667, 0.5, 0.0685], ["C", 0.8333, 0.8333, 0.0685], ["C", 0.6667, 1.0, 0.0685], ["C", 0.8333, 0.3333, 0.0685], ["C", 0.0, 0.6667, 0.0685], ["C", 0.0, 0.1667, 0.0685], ["Si", 0.1667, 0.5, 0.1098], ["Si", 0.3333, 0.8333, 0.1098], ["Si", 0.1667, 1.0, 0.1098], ["Si", 0.3333, 0.3333, 0.1098], ["Si", 0.5, 0.6667, 0.1098], ["Si", 0.5, 0.1667, 0.1098], ["Si", 0.6667, 0.5, 0.1098], ["Si", 0.8333, 0.8333, 0.1098], ["Si", 0.6667, 1.0, 0.1098], ["Si", 0.8333, 0.3333, 0.1098], ["Si", 0.0, 0.6667, 0.1098], ["Si", 0.0, 0.1667, 0.1098], ["C", 0.1667, 0.6667, 0.1236], ["C", 0.3333, 0.0, 0.1236], ["C", 0.1667, 0.1667, 0.1236], ["C", 0.3333, 0.5, 0.1236], ["C", 0.5, 0.8333, 0.1236], ["C", 0.5, 0.3333, 0.1236], ["C", 0.6667, 0.6667, 0.1236], ["C", 0.8333, 0.0, 0.1236], ["C", 0.6667, 0.1667, 0.1236], ["C", 0.8333, 0.5, 0.1236], ["C", 0.0, 0.8333, 0.1236], ["C", 0.0, 0.3333, 0.1236], ["Si", 0.1667, 0.6667, 0.1647], ["Si", 0.3333, 0.0, 0.1647], ["Si", 0.1667, 0.1667, 0.1647], ["Si", 0.3333, 0.5, 0.1647], ["Si", 0.5, 0.8333, 0.1647], ["Si", 0.5, 0.3333, 0.1647], ["Si", 0.6667, 0.6667, 0.1647], ["Si", 0.8333, 0.0, 0.1647], ["Si", 0.6667, 0.1667, 0.1647], ["Si", 0.8333, 0.5, 0.1647], ["Si", 0.0, 0.8333, 0.1647], ["Si", 0.0, 0.3333, 0.1647], ["C", 1.0, 0.5, 0.1783], ["C", 0.1667, 0.8333, 0.1783], ["C", 0.0, 0.0, 0.1783], ["C", 0.1667, 0.3333, 0.1783], ["C", 0.3333, 0.6667, 0.1783], ["C", 0.3333, 0.1667, 0.1783], ["C", 0.5, 0.5, 0.1783], ["C", 0.6667, 0.8333, 0.1783], ["C", 0.5, 1.0, 0.1783], ["C", 0.6667, 0.3333, 0.1783], ["C", 0.8333, 0.6667, 0.1783], ["C", 0.8333, 0.1667, 0.1783], ["Si", 1.0, 0.5, 0.2196], ["Si", 0.1667, 0.8333, 0.2196], ["Si", 0.0, 0.0, 0.2196], ["Si", 0.1667, 0.3333, 0.2196], ["Si", 0.3333, 0.6667, 0.2196], ["Si", 0.3333, 0.1667, 0.2196], ["Si", 0.5, 0.5, 0.2196], ["Si", 0.6667, 0.8333, 0.2196], ["Si", 0.5, 1.0, 0.2196], ["Si", 0.6667, 0.3333, 0.2196], ["Si", 0.8333, 0.6667, 0.2196], ["Si", 0.8333, 0.1667, 0.2196], ["C", 0.1667, 0.6667, 0.2334], ["C", 0.3333, 0.0, 0.2334], ["C", 0.1667, 0.1667, 0.2334], ["C", 0.3333, 0.5, 0.2334], ["C", 0.5, 0.8333, 0.2334], ["C", 0.5, 0.3333, 0.2334], ["C", 0.6667, 0.6667, 0.2334], ["C", 0.8333, 0.0, 0.2334], ["C", 0.6667, 0.1667, 0.2334], ["C", 0.8333, 0.5, 0.2334], ["C", 0.0, 0.8333, 0.2334], ["C", 0.0, 0.3333, 0.2334], ["H", 0.1667, 0.6667, 0.2567], ["H", 0.3333, 0.0, 0.2567], ["H", 0.1667, 0.1667, 0.2567], ["H", 0.3333, 0.5, 0.2567], ["H", 0.5, 0.8333, 0.2567], ["H", 0.5, 0.3333, 0.2567], ["H", 0.6667, 0.6667, 0.2567], ["H", 0.8333, 0.0, 0.2567], ["H", 0.6667, 0.1667, 0.2567], ["H", 0.8333, 0.5, 0.2567], ["H", 0.0, 0.8333, 0.2567], ["H", 0.0, 0.3333, 0.2567], ["Hf", 0.4915, 0.9098, 0.8749], ["O", 0.8311, 0.6706, 0.6342], ["O", 0.945, 0.7216, 0.869], ["O", 0.1801, 0.841, 0.6346], ["O", 0.6828, 0.8946, 0.8708], ["Hf", 0.5531, 0.7012, 0.7135], ["Hf", 0.1512, 0.8752, 0.8713], ["O", 0.0039, 0.5223, 0.9664], ["O", 0.1308, 0.3181, 0.9104], ["O", 0.5174, 0.6936, 0.8052], ["O", 0.3307, 0.2344, 0.905], ["O", 0.1834, 0.0458, 0.8486], ["Hf", 0.7796, 0.7653, 0.8668], ["O", 0.8034, 0.2358, 0.8236], ["O", 0.7354, 0.595, 0.796], ["O", 0.5613, 0.242, 0.8043], ["Sr", 0.3283, 0.8764, 0.7332], ["O", 0.9916, 0.5306, 0.7938], ["O", 0.4015, 0.3987, 0.8012], ["O", 0.8207, 0.8575, 0.8268], ["O", 0.5599, 0.5836, 0.7556], ["O", 0.2101, 0.6534, 0.6863], ["O", 0.6527, 0.358, 0.6347], ["O", 0.7678, 0.7748, 0.9145], ["O", 0.9463, 0.1051, 0.8697], ["Hf", 0.5866, 0.4471, 0.6665], ["O", 0.7525, 0.828, 0.7368], ["O", 0.4943, 0.5104, 0.9632], ["O", 0.0178, 0.1965, 0.8125], ["O", 0.465, 0.2702, 0.6912], ["O", 0.3037, 0.9628, 0.685], ["Hf", 0.3139, 0.3484, 0.9371], ["Hf", 0.5979, 0.0854, 0.7902], ["Hf", 0.6895, 0.0402, 0.6653], ["O", 0.8184, 0.9819, 0.6841], ["Hf", 0.4462, 0.526, 0.8368], ["O", 0.224, 0.35, 0.7505], ["Hf", 0.3056, 0.7932, 0.9385], ["O", 0.7319, 0.9842, 0.7891], ["O", 0.5584, 0.9553, 0.8311], ["Hf", 0.0251, 0.3875, 0.8163], ["O", 0.5103, 0.9895, 0.6347], ["Hf", 0.3585, 0.5332, 0.7689], ["O", 0.0151, 0.7239, 0.7339], ["O", 0.331, 0.1991, 0.9638], ["Hf", 0.5737, 0.3989, 0.7797], ["O", 0.0543, 0.461, 0.8565], ["O", 0.8616, 0.1958, 0.9629], ["Hf", 0.9044, 0.6165, 0.7704], ["Hf", 0.6261, 0.2782, 0.7186], ["Hf", 0.3713, 0.7704, 0.8158], ["O", 0.1636, 0.3479, 0.9655], ["Hf", 0.8115, 0.0456, 0.8332], ["O", 0.6591, 0.3338, 0.9632], ["Hf", 0.3383, 0.8162, 0.6626], ["O", 0.4043, 0.5316, 0.9114], ["O", 0.6882, 0.1764, 0.6919], ["O", 0.2435, 0.5476, 0.8042], ["O", 0.3986, 0.6961, 0.7426], ["Hf", 0.1912, 0.0349, 0.663], ["O", 0.4089, 0.4899, 0.7005], ["Hf", 0.8263, 0.8361, 0.6593], ["O", 0.0211, 0.4923, 0.6344], ["Hf", 0.9672, 0.8435, 0.9394], ["O", 0.3249, 0.1611, 0.6321], ["Hf", 0.9691, 0.8857, 0.7288], ["O", 0.0764, 0.9641, 0.9035], ["O", 0.8353, 0.6783, 0.9645], ["O", 0.1672, 0.5983, 0.9166], ["O", 0.4609, 0.9728, 0.9629], ["O", 0.7467, 0.4317, 0.753], ["Sr", 0.2163, 0.45, 0.6624], ["O", 0.3389, 0.6728, 0.6322], ["O", 0.7384, 0.4592, 0.694], ["O", 0.1505, 0.833, 0.9611], ["O", 0.6054, 0.1105, 0.8856], ["O", 0.4516, 0.2741, 0.7465], ["O", 0.3876, 0.6613, 0.8581], ["O", 0.5883, 0.113, 0.7487], ["Sr", 0.7747, 0.3663, 0.8656], ["O", 0.2839, 0.8274, 0.8482], ["Sr", 0.7877, 0.0607, 0.9144], ["O", 0.0094, 0.9906, 0.6331], ["Hf", 0.5665, 0.6941, 0.9352], ["O", 0.3118, 0.9065, 0.902], ["O", 0.9933, 0.0001, 0.964], ["Hf", 0.2212, 0.509, 0.8839], ["O", 0.6227, 0.5679, 0.8583], ["O", 0.8313, 0.1636, 0.6337], ["O", 0.2676, 0.3703, 0.8574], ["O", 0.863, 0.3269, 0.9096], ["Hf", 0.154, 0.1699, 0.8779], ["Hf", 0.726, 0.7884, 0.7824], ["O", 0.3549, 0.6708, 0.965], ["Sr", 0.1744, 0.1274, 0.7905], ["O", 0.3884, 0.9086, 0.7859], ["Hf", 0.0039, 0.3821, 0.9394], ["O", 0.6815, 0.8532, 0.6326], ["O", 0.0003, 0.8654, 0.6846], ["O", 0.4743, 0.4877, 0.6339], ["O", 0.5154, 0.8442, 0.6875], ["O", 0.1499, 0.065, 0.7366], ["O", 0.1819, 0.199, 0.6818], ["Hf", 0.3023, 0.2765, 0.7181], ["O", 0.4949, 0.8204, 0.9161], ["Sr", 0.5046, 0.1725, 0.9288], ["Sr", 0.9719, 0.6111, 0.6748], ["O", 0.9393, 0.8377, 0.7743], ["O", 0.6691, 0.8451, 0.9653], ["O", 0.6716, 0.6662, 0.6818]]}, "structure_after_r2scan": {"lattice_angstrom": [[9.228, 5.328, 0.0], [-9.228, 5.328, 0.0], [0.0, 0.0, 45.853]], "sites_fractional": [["Si", 0.0047, 0.498, 0.5998], ["Si", 0.1693, 0.8316, 0.5984], ["Si", 0.0002, 0.9953, 0.5975], ["Si", 0.1656, 0.3302, 0.5887], ["Si", 0.3344, 0.6675, 0.5969], ["Si", 0.3376, 0.1655, 0.5975], ["Si", 0.4972, 0.4951, 0.5989], ["Si", 0.6681, 0.8327, 0.5973], ["Si", 0.5033, 0.998, 0.599], ["Si", 0.6659, 0.3364, 0.6001], ["Si", 0.8348, 0.6633, 0.5983], ["Si", 0.8325, 0.163, 0.5987], ["C", 0.1673, 0.6656, 0.584], ["C", 0.3362, 0.9982, 0.5845], ["C", 0.1675, 0.1633, 0.5839], ["C", 0.3333, 0.499, 0.5837], ["C", 0.5021, 0.8325, 0.5837], ["C", 0.5001, 0.3326, 0.5839], ["C", 0.6656, 0.6631, 0.5849], ["C", 0.8357, 0.9991, 0.5838], ["C", 0.6672, 0.1678, 0.5856], ["C", 0.8362, 0.4977, 0.5852], ["C", 0.0019, 0.8308, 0.5841], ["C", 0.9982, 0.3296, 0.5838], ["Si", 0.1662, 0.6671, 0.5431], ["Si", 0.3346, 0.9995, 0.5433], ["Si", 0.1665, 0.1652, 0.5418], ["Si", 0.3341, 0.5006, 0.5419], ["Si", 0.5003, 0.8339, 0.5429], ["Si", 0.5009, 0.3333, 0.5431], ["Si", 0.6665, 0.6656, 0.5434], ["Si", 0.8333, 0.9994, 0.5429], ["Si", 0.6661, 0.1668, 0.5438], ["Si", 0.8339, 0.4997, 0.5437], ["Si", 0.9999, 0.8321, 0.5431], ["Si", 0.9985, 0.3327, 0.5421], ["C", 0.1667, 0.5, 0.5291], ["C", 0.3333, 0.8333, 0.5291], ["C", 0.1667, 1.0, 0.5291], ["C", 0.3333, 0.3333, 0.5291], ["C", 0.5, 0.6667, 0.5291], ["C", 0.5, 0.1667, 0.5291], ["C", 0.6667, 0.5, 0.5291], ["C", 0.8333, 0.8333, 0.5291], ["C", 0.6667, 1.0, 0.5291], ["C", 0.8333, 0.3333, 0.5291], ["C", 0.0, 0.6667, 0.5291], ["C", 0.0, 0.1667, 0.5291], ["Si", 0.1667, 0.5, 0.4878], ["Si", 0.3333, 0.8333, 0.4878], ["Si", 0.1667, 1.0, 0.4878], ["Si", 0.3333, 0.3333, 0.4878], ["Si", 0.5, 0.6667, 0.4878], ["Si", 0.5, 0.1667, 0.4878], ["Si", 0.6667, 0.5, 0.4878], ["Si", 0.8333, 0.8333, 0.4878], ["Si", 0.6667, 1.0, 0.4878], ["Si", 0.8333, 0.3333, 0.4878], ["Si", 0.0, 0.6667, 0.4878], ["Si", 0.0, 0.1667, 0.4878], ["C", 0.1667, 0.6667, 0.4741], ["C", 0.3333, 0.0, 0.4741], ["C", 0.1667, 0.1667, 0.4741], ["C", 0.3333, 0.5, 0.4741], ["C", 0.5, 0.8333, 0.4741], ["C", 0.5, 0.3333, 0.4741], ["C", 0.6667, 0.6667, 0.4741], ["C", 0.8333, 0.0, 0.4741], ["C", 0.6667, 0.1667, 0.4741], ["C", 0.8333, 0.5, 0.4741], ["C", 0.0, 0.8333, 0.4741], ["C", 0.0, 0.3333, 0.4741], ["Si", 0.1667, 0.6667, 0.4329], ["Si", 0.3333, 0.0, 0.4329], ["Si", 0.1667, 0.1667, 0.4329], ["Si", 0.3333, 0.5, 0.4329], ["Si", 0.5, 0.8333, 0.4329], ["Si", 0.5, 0.3333, 0.4329], ["Si", 0.6667, 0.6667, 0.4329], ["Si", 0.8333, 0.0, 0.4329], ["Si", 0.6667, 0.1667, 0.4329], ["Si", 0.8333, 0.5, 0.4329], ["Si", 0.0, 0.8333, 0.4329], ["Si", 0.0, 0.3333, 0.4329], ["C", 1.0, 0.5, 0.4193], ["C", 0.1667, 0.8333, 0.4193], ["C", 0.0, 0.0, 0.4193], ["C", 0.1667, 0.3333, 0.4193], ["C", 0.3333, 0.6667, 0.4193], ["C", 0.3333, 0.1667, 0.4193], ["C", 0.5, 0.5, 0.4193], ["C", 0.6667, 0.8333, 0.4193], ["C", 0.5, 1.0, 0.4193], ["C", 0.6667, 0.3333, 0.4193], ["C", 0.8333, 0.6667, 0.4193], ["C", 0.8333, 0.1667, 0.4193], ["Si", 1.0, 0.5, 0.378], ["Si", 0.1667, 0.8333, 0.378], ["Si", 0.0, 0.0, 0.378], ["Si", 0.1667, 0.3333, 0.378], ["Si", 0.3333, 0.6667, 0.378], ["Si", 0.3333, 0.1667, 0.378], ["Si", 0.5, 0.5, 0.378], ["Si", 0.6667, 0.8333, 0.378], ["Si", 0.5, 1.0, 0.378], ["Si", 0.6667, 0.3333, 0.378], ["Si", 0.8333, 0.6667, 0.378], ["Si", 0.8333, 0.1667, 0.378], ["C", 0.1667, 0.6667, 0.3643], ["C", 0.3333, 0.0, 0.3643], ["C", 0.1667, 0.1667, 0.3643], ["C", 0.3333, 0.5, 0.3643], ["C", 0.5, 0.8333, 0.3643], ["C", 0.5, 0.3333, 0.3643], ["C", 0.6667, 0.6667, 0.3643], ["C", 0.8333, 0.0, 0.3643], ["C", 0.6667, 0.1667, 0.3643], ["C", 0.8333, 0.5, 0.3643], ["C", 0.0, 0.8333, 0.3643], ["C", 0.0, 0.3333, 0.3643], ["H", 0.1667, 0.6667, 0.3409], ["H", 0.3333, 0.0, 0.3409], ["H", 0.1667, 0.1667, 0.3409], ["H", 0.3333, 0.5, 0.3409], ["H", 0.5, 0.8333, 0.3409], ["H", 0.5, 0.3333, 0.3409], ["H", 0.6667, 0.6667, 0.3409], ["H", 0.8333, 0.0, 0.3409], ["H", 0.6667, 0.1667, 0.3409], ["H", 0.8333, 0.5, 0.3409], ["H", 0.0, 0.8333, 0.3409], ["H", 0.0, 0.3333, 0.3409], ["Si", 0.9984, 0.5045, 0.0014], ["Si", 0.1632, 0.8339, 0.9993], ["Si", 0.9975, 0.0009, 0.0003], ["Si", 0.1638, 0.3354, 0.0017], ["Si", 0.3366, 0.6655, 0.0011], ["Si", 0.3329, 0.1725, 0.9996], ["Si", 0.4998, 0.4998, 0.0005], ["Si", 0.6667, 0.8365, 0.0007], ["Si", 0.4935, 0.9955, 0.9985], ["Si", 0.6647, 0.3326, 0.9977], ["Si", 0.83, 0.6643, 0.0004], ["Si", 0.8353, 0.1708, 0.9988], ["C", 0.1694, 0.6706, 0.0133], ["C", 0.33, 0.0019, 0.0123], ["C", 0.1639, 0.1672, 0.0135], ["C", 0.3332, 0.499, 0.0144], ["C", 0.4997, 0.8345, 0.014], ["C", 0.5001, 0.3348, 0.0137], ["C", 0.6651, 0.6676, 0.0136], ["C", 0.8335, 0.0031, 0.0133], ["C", 0.6639, 0.1637, 0.0118], ["C", 0.8302, 0.4995, 0.0139], ["C", 0.9983, 0.8336, 0.0134], ["C", 0.9985, 0.3364, 0.0143], ["Si", 0.1674, 0.6679, 0.0548], ["Si", 0.3327, 0.0004, 0.0543], ["Si", 0.1661, 0.1665, 0.0549], ["Si", 0.3335, 0.4997, 0.0553], ["Si", 0.5002, 0.834, 0.055], ["Si", 0.5004, 0.3337, 0.0546], ["Si", 0.6662, 0.6663, 0.0549], ["Si", 0.8333, 0.0009, 0.0547], ["Si", 0.666, 0.1658, 0.0538], ["Si", 0.832, 0.4993, 0.0548], ["Si", 0.0001, 0.8334, 0.0548], ["Si", 0.9992, 0.3335, 0.0551], ["C", 0.1667, 0.5, 0.0685], ["C", 0.3333, 0.8333, 0.0685], ["C", 0.1667, 1.0, 0.0685], ["C", 0.3333, 0.3333, 0.0685], ["C", 0.5, 0.6667, 0.0685], ["C", 0.5, 0.1667, 0.0685], ["C", 0.6667, 0.5, 0.0685], ["C", 0.8333, 0.8333, 0.0685], ["C", 0.6667, 1.0, 0.0685], ["C", 0.8333, 0.3333, 0.0685], ["C", 0.0, 0.6667, 0.0685], ["C", 0.0, 0.1667, 0.0685], ["Si", 0.1667, 0.5, 0.1098], ["Si", 0.3333, 0.8333, 0.1098], ["Si", 0.1667, 1.0, 0.1098], ["Si", 0.3333, 0.3333, 0.1098], ["Si", 0.5, 0.6667, 0.1098], ["Si", 0.5, 0.1667, 0.1098], ["Si", 0.6667, 0.5, 0.1098], ["Si", 0.8333, 0.8333, 0.1098], ["Si", 0.6667, 1.0, 0.1098], ["Si", 0.8333, 0.3333, 0.1098], ["Si", 0.0, 0.6667, 0.1098], ["Si", 0.0, 0.1667, 0.1098], ["C", 0.1667, 0.6667, 0.1236], ["C", 0.3333, 0.0, 0.1236], ["C", 0.1667, 0.1667, 0.1236], ["C", 0.3333, 0.5, 0.1236], ["C", 0.5, 0.8333, 0.1236], ["C", 0.5, 0.3333, 0.1236], ["C", 0.6667, 0.6667, 0.1236], ["C", 0.8333, 0.0, 0.1236], ["C", 0.6667, 0.1667, 0.1236], ["C", 0.8333, 0.5, 0.1236], ["C", 0.0, 0.8333, 0.1236], ["C", 0.0, 0.3333, 0.1236], ["Si", 0.1667, 0.6667, 0.1647], ["Si", 0.3333, 0.0, 0.1647], ["Si", 0.1667, 0.1667, 0.1647], ["Si", 0.3333, 0.5, 0.1647], ["Si", 0.5, 0.8333, 0.1647], ["Si", 0.5, 0.3333, 0.1647], ["Si", 0.6667, 0.6667, 0.1647], ["Si", 0.8333, 0.0, 0.1647], ["Si", 0.6667, 0.1667, 0.1647], ["Si", 0.8333, 0.5, 0.1647], ["Si", 0.0, 0.8333, 0.1647], ["Si", 0.0, 0.3333, 0.1647], ["C", 1.0, 0.5, 0.1783], ["C", 0.1667, 0.8333, 0.1783], ["C", 0.0, 0.0, 0.1783], ["C", 0.1667, 0.3333, 0.1783], ["C", 0.3333, 0.6667, 0.1783], ["C", 0.3333, 0.1667, 0.1783], ["C", 0.5, 0.5, 0.1783], ["C", 0.6667, 0.8333, 0.1783], ["C", 0.5, 1.0, 0.1783], ["C", 0.6667, 0.3333, 0.1783], ["C", 0.8333, 0.6667, 0.1783], ["C", 0.8333, 0.1667, 0.1783], ["Si", 1.0, 0.5, 0.2196], ["Si", 0.1667, 0.8333, 0.2196], ["Si", 0.0, 0.0, 0.2196], ["Si", 0.1667, 0.3333, 0.2196], ["Si", 0.3333, 0.6667, 0.2196], ["Si", 0.3333, 0.1667, 0.2196], ["Si", 0.5, 0.5, 0.2196], ["Si", 0.6667, 0.8333, 0.2196], ["Si", 0.5, 1.0, 0.2196], ["Si", 0.6667, 0.3333, 0.2196], ["Si", 0.8333, 0.6667, 0.2196], ["Si", 0.8333, 0.1667, 0.2196], ["C", 0.1667, 0.6667, 0.2334], ["C", 0.3333, 0.0, 0.2334], ["C", 0.1667, 0.1667, 0.2334], ["C", 0.3333, 0.5, 0.2334], ["C", 0.5, 0.8333, 0.2334], ["C", 0.5, 0.3333, 0.2334], ["C", 0.6667, 0.6667, 0.2334], ["C", 0.8333, 0.0, 0.2334], ["C", 0.6667, 0.1667, 0.2334], ["C", 0.8333, 0.5, 0.2334], ["C", 0.0, 0.8333, 0.2334], ["C", 0.0, 0.3333, 0.2334], ["H", 0.1667, 0.6667, 0.2567], ["H", 0.3333, 0.0, 0.2567], ["H", 0.1667, 0.1667, 0.2567], ["H", 0.3333, 0.5, 0.2567], ["H", 0.5, 0.8333, 0.2567], ["H", 0.5, 0.3333, 0.2567], ["H", 0.6667, 0.6667, 0.2567], ["H", 0.8333, 0.0, 0.2567], ["H", 0.6667, 0.1667, 0.2567], ["H", 0.8333, 0.5, 0.2567], ["H", 0.0, 0.8333, 0.2567], ["H", 0.0, 0.3333, 0.2567], ["Hf", 0.492, 0.8941, 0.8747], ["O", 0.8366, 0.6688, 0.6339], ["O", 0.9458, 0.7059, 0.8691], ["O", 0.181, 0.8372, 0.6346], ["O", 0.6825, 0.877, 0.8709], ["Hf", 0.5588, 0.6909, 0.7132], ["Hf", 0.1516, 0.8599, 0.8711], ["O", 0.0028, 0.5155, 0.9661], ["O", 0.1277, 0.3034, 0.9107], ["O", 0.5198, 0.6749, 0.8055], ["O", 0.3284, 0.2219, 0.9057], ["O", 0.1855, 0.032, 0.8487], ["Hf", 0.7789, 0.7469, 0.8674], ["O", 0.8057, 0.2149, 0.8224], ["O", 0.7425, 0.575, 0.7963], ["O", 0.5628, 0.2198, 0.8041], ["Sr", 0.3207, 0.849, 0.7325], ["O", 0.997, 0.5102, 0.793], ["O", 0.408, 0.3811, 0.8017], ["O", 0.8215, 0.8377, 0.8271], ["O", 0.5672, 0.5688, 0.7564], ["O", 0.2092, 0.6439, 0.6864], ["O", 0.6531, 0.3543, 0.635], ["O", 0.7676, 0.7604, 0.9145], ["O", 0.9447, 0.0895, 0.8701], ["Hf", 0.5787, 0.4342, 0.6672], ["O", 0.7571, 0.8116, 0.7368], ["O", 0.4927, 0.5031, 0.9637], ["O", 0.0219, 0.1744, 0.813], ["O", 0.4629, 0.2512, 0.6912], ["O", 0.3022, 0.9511, 0.6854], ["Hf", 0.3116, 0.3375, 0.9376], ["Hf", 0.6002, 0.0638, 0.7893], ["Hf", 0.6901, 0.0304, 0.6646], ["O", 0.816, 0.9718, 0.6843], ["Hf", 0.4454, 0.5084, 0.8371], ["O", 0.2294, 0.3355, 0.7507], ["Hf", 0.3059, 0.7841, 0.9384], ["O", 0.7332, 0.9628, 0.7888], ["O", 0.5583, 0.9349, 0.8308], ["Hf", 0.0278, 0.3653, 0.8159], ["O", 0.5083, 0.9834, 0.6349], ["Hf", 0.3654, 0.5172, 0.7692], ["O", 0.0198, 0.7072, 0.7337], ["O", 0.3318, 0.1918, 0.9641], ["Hf", 0.5789, 0.3796, 0.7801], ["O", 0.053, 0.4391, 0.8559], ["O", 0.8602, 0.1883, 0.9631], ["Hf", 0.9085, 0.5962, 0.7701], ["Hf", 0.6265, 0.2635, 0.7183], ["Hf", 0.3718, 0.7521, 0.8159], ["O", 0.1627, 0.3423, 0.9656], ["Hf", 0.8131, 0.0256, 0.8331], ["O", 0.6583, 0.3279, 0.9632], ["Hf", 0.3379, 0.8073, 0.6625], ["O", 0.4026, 0.5201, 0.9118], ["O", 0.696, 0.169, 0.6917], ["O", 0.248, 0.5267, 0.8048], ["O", 0.4013, 0.6767, 0.7422], ["Hf", 0.1919, 0.0243, 0.6627], ["O", 0.4169, 0.4751, 0.7001], ["Hf", 0.8284, 0.8294, 0.6592], ["O", 0.0219, 0.4862, 0.6341], ["Hf", 0.969, 0.8338, 0.9399], ["O", 0.3251, 0.158, 0.6325], ["Hf", 0.9745, 0.8694, 0.7294], ["O", 0.0754, 0.9493, 0.9032], ["O", 0.8326, 0.672, 0.9648], ["O", 0.1673, 0.5874, 0.9162], ["O", 0.4594, 0.9658, 0.9629], ["O", 0.751, 0.4128, 0.7528], ["Sr", 0.2179, 0.4421, 0.6627], ["O", 0.3375, 0.6654, 0.6321], ["O", 0.7326, 0.4482, 0.6945], ["O", 0.1505, 0.8254, 0.9613], ["O", 0.6057, 0.0944, 0.8851], ["O", 0.4551, 0.26, 0.7468], ["O", 0.3861, 0.6448, 0.8583], ["O", 0.5891, 0.0962, 0.7482], ["Sr", 0.7759, 0.3477, 0.8646], ["O", 0.2827, 0.8123, 0.8474], ["Sr", 0.7875, 0.0486, 0.915], ["O", 0.0097, 0.9874, 0.6333], ["Hf", 0.5674, 0.683, 0.9353], ["O", 0.3118, 0.894, 0.9014], ["O", 0.9929, 0.9919, 0.9637], ["Hf", 0.2196, 0.4928, 0.8841], ["O", 0.6211, 0.5503, 0.859], ["O", 0.8323, 0.1588, 0.6338], ["O", 0.2675, 0.3539, 0.8578], ["O", 0.8615, 0.3136, 0.9095], ["Hf", 0.1528, 0.1536, 0.8783], ["Hf", 0.7294, 0.768, 0.7826], ["O", 0.3517, 0.6634, 0.9653], ["Sr", 0.1849, 0.1092, 0.792], ["O", 0.39, 0.8872, 0.7852], ["Hf", 0.0023, 0.3735, 0.9395], ["O", 0.6826, 0.8482, 0.6328], ["O", 0.0003, 0.8548, 0.6848], ["O", 0.4732, 0.4825, 0.6341], ["O", 0.5137, 0.8319, 0.6875], ["O", 0.1567, 0.0475, 0.7374], ["O", 0.1807, 0.186, 0.6827], ["Hf", 0.3036, 0.2589, 0.7185], ["O", 0.4956, 0.81, 0.9164], ["Sr", 0.5075, 0.165, 0.9286], ["Sr", 0.9672, 0.5974, 0.674], ["O", 0.9431, 0.8191, 0.7745], ["O", 0.6672, 0.8369, 0.965], ["O", 0.6731, 0.6569, 0.6811]]}, "definitions": "The barrier for holes is the channel's valence edge less the insulator's, and that for electrons is the insulator's conduction edge less the channel's. By our own rule, the glass's valence edge passes over one filled level for every 20 anions, which in oxides usually puts it 0.2 to 0.7 eV under the highest, and with nitrogen can put it further. Its conduction edge passes over up to as many empty levels that are spread over fewer than ten atoms.", "run_times": ["r²SCAN and HSE06 on the channel's crystal (8 atoms): 8 s on 16 vCPUs (Intel Xeon).", "melt, quench and vibrations of the glass with PET-MAD, 6 runs (98 atoms): 1,876 to 2,606 s each on 4 vCPUs (AMD EPYC).", "r²SCAN relaxation of the glass in the DFT code, 6 runs (98 atoms): 123 to 429 s each on 16 vCPUs (AMD EPYC, Intel Xeon).", "levels of the glass in the DFT code, once with HSE06 and twice with dielectric-dependent PBE0, 6 runs (98 atoms): 647 to 1,351 s each on 16 vCPUs (AMD EPYC, Intel Xeon).", "melt and quench of the insulator on the channel with PET-MAD, 10 runs (278 atoms): 771 to 1,670 s each on 16 vCPUs (AMD EPYC, Intel Xeon).", "r²SCAN relaxation of the stack in the DFT code, 10 runs (374 atoms): 268 to 513 s each on 16 vCPUs (AMD EPYC, Intel Xeon)."]}